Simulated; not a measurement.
{"property": "binding of a point defect to a dislocation", "host": "CdTe", "host_structure": "zinc-blende", "dislocation": "Frank partial of interstitial type", "burgers_vector": "1/3⟨111⟩, 3.79 Å long", "line": "⟨110⟩", "fault_plane": "{111}", "core": "Te core", "form": "a bonding that the learned potential proposed", "defect": "interstitial H", "series": ["Interstitials at the Frank partial of interstitial type (Te core) in CdTe, by defect", "Interstitial H at the dislocations of CdTe, by dislocation"], "definition": "The defect's energy in the perfect crystal less that at its best place found at the core, each over the same cell without it, so that a positive value means attraction. The defect is defined by the atoms added and removed, and may take any shape. The main value has the Fermi level at the middle of each method's own gap, and on each side the charge that HSE06 makes stable there, among those found. The cores' own bands keep their filling.", "cell": "A periodic cell of 624 atoms, 18.5 Å long along the line, has two straight dislocations of opposite sign, joined by a ribbon of extrinsic stacking fault. Each lies 24 Å from the nearest other, and the cell was strained to cancel its mean stress, except along the line. The two cores are chemically unlike, and can carry opposite charges, which shifts each one's electrostatic potential. One dislocation takes the defect.", "method": "Plane-wave PAW DFT in our DFT code, at 0 K, with no vibrations or spin–orbit coupling. Every run has a cutoff of 330 eV (the middle of its fade, and below the program's default for many elements), with our DFT code's larger frozen core for Cd and Te, and Gaussian smearing of 0.01 eV. r²SCAN relaxed the structures, at its own lattice. The values in HSE06 and a dielectric-dependent r²SCAN hybrid (13.3% exact exchange, which is 1/ε∞ in r²SCAN) are single points on those. Each supercell's energy follows our DFT code's search for lower electronic states, magnetic ones included. The reference is a perfect supercell of 576 atoms with the same length along the line. Forces are under 0.02 eV/Å, at the k-point (¼, ¼, ¼). Charged cells have Kumagai and Oba's correction, with r²SCAN's static permittivity (a mean of 10.7), and the two cells are aligned by the potential at the atoms farthest from the cores. A charge counts only where our own test finds its carriers bound to the defect, and not spread through the cell or along a core. A carrier that only a hybrid's own relaxation would trap is missed.", "search": "At the core the learned potential PET-MAD made 96 relaxations, from unlike hollows and other places and from random leaps. At each charge of the main search another learned potential relaxed 76 starts. DFT relaxed 26 structures: the lowest of those, and at other charges its own lowest and some with a bond opened. The perfect crystal was searched likewise, with 14 in DFT.", "known_errors": "This kind of calculation missed its small check against measurements. In Si, r²SCAN binds neutral O 44% and neutral B 90% more strongly than measured, and neutral Au 53% more weakly, though measurements average over sites. A weaker check of sites, mostly against images of nitride alloys, passed with 9 of 10: in eight cases in GaN, AlN and diamond (four from one experiment) r²SCAN puts the solute on the observed side of the core, as its size alone would, and in GaN it picks the dislocation that gathers more Al, but not the one that gathers more Mg. Binding energies in other hosts, and the charge levels, are unchecked. In 15 repeats, a cell with 1.8 times the atoms changed r²SCAN's binding by 0.025 eV (3%) on average, and by up to 0.08 eV (20%) for a charged dopant in GaAs. In 5, a longer line changed it by 0.016 eV (1%) on average. In 29 random cases, two searches from different seeds, one twice as wide and neither with exchanges of atoms, gave main values within 0.05 eV in 25. For a vacancy and an interstitial in SiC they differed by 0.6 and 0.7 eV (19 and 66%). In 6 cases the energy at some charge differed by over 0.1 eV, so the other charges and the levels are less sure. On 67 bindings in 14 semiconductors, r²SCAN in VASP differed by 0.024 eV (2%) on average, and at most by 0.18 eV (43%), for Cu in InP. That leaves out five in which VASP ended in another spin state, and those in which it gave no value. In 58 tests of r²SCAN, PBEsol and RPBE on small cells, these settings gave forces within 0.5% of those at 600 eV with the default cores.", "doubts": ["A charged defect's binding here includes the electrostatic potential of a charged line, which depends on the distance to the other core, and in a real crystal on its screening."], "charge": {"at_the_core": 1, "in_the_perfect_crystal": 1}, "binding_energy_eV": {"r²SCAN": 0.6, "HSE06": 0.65, "dielectric-dependent r²SCAN hybrid": 0.66}, "agreement": "All find attraction. They span 0.06 eV, or 9% of their mean size.", "by_charge": {"+3": {"r²SCAN at the core": "changes the other dislocation's bonds, probably by passing carriers to it", "r²SCAN in the perfect crystal": "leaves holes in a band"}, "+1": {"r²SCAN at the core": "1 Te at 1.67 Å, 0.0 μB", "r²SCAN in the perfect crystal": "1 Te at 1.67 Å, 0.0 μB", "binding_eV": {"r²SCAN": 0.6, "HSE06": 0.65}}, "0": {"r²SCAN at the core": "1 Te at 1.73 Å, 1.0 μB", "r²SCAN in the perfect crystal": "1 Cd at 1.95 Å, 1.0 μB, and metastable, as freeing carriers to a band gains 0.38 eV"}, "−1": {"r²SCAN at the core": "1 Te at 1.73 Å, 0.0 μB", "r²SCAN in the perfect crystal": "2 Cd at 1.95–1.96 Å, 0.0 μB", "binding_eV": {"r²SCAN": 1.43, "HSE06": 1.59}}, "−2": {"r²SCAN at the core": "1 Te at 1.69 Å, 1.0 μB, but not stable while the clean core is neutral, so the core itself may hold these carriers", "r²SCAN in the perfect crystal": "not calculated"}, "−3": {"r²SCAN at the core": "1 Te at 1.70 Å, 0.0 μB, but not stable while the clean core is neutral, so the core itself may hold these carriers", "r²SCAN in the perfect crystal": "leaves electrons in a band"}}, "charge_levels": {"about": "Transitions between the charges that count, in eV above the perfect crystal's valence edge, so with no shallow, hydrogen-like ones. HSE06 has only the charges that r²SCAN makes stable, or nearly so, in or near its gap, at the core or in the crystal. The core's are given only within the window in which the clean core stays neutral, as judged by the clean array's bands and by opening or forming a bond to trap two carriers, with like trials of one.", "r²SCAN": {"crystal's_gap": 1.17, "in_the_perfect_crystal": {"+1/−1": 1.01}, "window": [0.27, 1.13], "at_the_core": {"+1/0": 0.47, "0/−1": 0.73}, "binding_eV_with_the_Fermi_level_at_the_window's_ends": [0.6, 1.43]}, "HSE06": {"crystal's_gap": 1.52, "in_the_perfect_crystal": {"+1/−1": 1.34}, "window": [0.33, 1.44], "at_the_core": {"+1/0": 0.82, "0/−1": 0.93}, "binding_eV_with_the_Fermi_level_at_the_window's_ends": [0.65, 1.59]}}, "by_place": {"about": "r²SCAN's binding at each unlike place that it relaxed, with the charge +1 there and in the perfect crystal.", "columns": ["x from the core's middle (Å)", "y", "the clean site's volume (% over the crystal's)", "nearest atoms", "binding (eV)"], "rows": [[2.0, -1.9, 4.4, "1 Te at 1.67 Å", 0.6], [2.1, -1.9, 4.4, "1 Te at 1.72 Å", 0.56], [1.2, -1.4, 8.8, "1 Te at 1.67 Å", 0.5], [1.3, -1.4, 6.2, "1 Te at 1.67 Å", 0.45], [-0.2, 1.7, 6.6, "1 Te at 1.69 Å", 0.19]]}, "structures_in_r²SCAN": {"about": "Of the main states. Atoms are given in Å from the guest, with z along the line, and at the core y normal to {111}. The crystal's nearest neighbours are 2.84 Å apart. An interstitial's clean site is the six nearest atoms of the clean cell. A Löwdin charge depends on its basis, and suits only a comparison of the two places.", "clean_core": {"period_ang": 9.27, "in_9.27_ang_of_line": {"rings_of_3_4_5_or_7_atoms": {"4": 1, "5": 2, "7": 1}, "atoms_without_their_four_usual_neighbours": {"Cd bonded to 3 Te": 1, "Te bonded to 1 Cd and 2 Te": 1, "Te bonded to 2 Cd and 1 Te": 1, "Te bonded to 3 Cd": 3, "Te bonded to 3 Cd and 1 Te": 1}}, "shortest_and_longest_bonds_ang": {"Cd–Te": [2.69, 3.06], "Te–Te": [2.75, 2.81]}, "least_and_greatest_bond_angle_deg": [78, 152]}, "at_the_core": {"ang_from_the_core's_middle": 2.8, "side": "away from the extra half-plane (stretched)", "clean_site's_Voronoi_volume_percent_over_the_crystal's": 4.4, "electron's_potential_energy_at_the_clean_site_over_the_far_atoms'_eV": 0.04, "nearest_atoms": "1 Te at 1.67 Å", "host_atoms_that_moved_over_0.3_bonds": 1, "Lowdin_charge_e": 0.02, "moment_added_to_the_cell_muB": 0.0, "charge_correction_eV": 0.05, "atoms": ["H 0.00 0.00 0.00", "Te 0.14 -0.10 1.66", "Cd 0.08 -3.03 1.70", "Te 0.09 0.07 -3.48", "Cd -2.77 0.08 2.12", "Cd -2.44 -0.14 -2.53", "Cd 2.66 1.62 1.77", "Te 3.91 0.58 -0.58", "Te 1.45 -3.66 -0.66", "Te -3.91 -0.78 -0.32", "Cd 0.13 -2.73 -2.99", "Cd 2.46 1.55 -2.84", "Te -2.81 2.91 2.02", "Cd 3.98 -2.32 -0.59"]}, "in_the_perfect_crystal": {"nearest_atoms": "1 Te at 1.67 Å", "host_atoms_that_moved_over_0.3_bonds": 0, "Lowdin_charge_e": -0.06, "moment_added_to_the_cell_muB": 0.0, "charge_correction_eV": 0.06, "atoms": ["H 0.00 0.00 0.00", "Te 0.01 1.67 -0.01", "Cd 0.01 -2.35 -0.02", "Cd -1.43 2.28 2.47", "Cd -1.43 2.28 -2.50", "Cd 2.89 2.27 -0.02", "Te -2.75 -2.58 -0.02", "Te 1.39 -2.58 2.37", "Te 1.39 -2.58 -2.40", "Te 0.02 1.24 4.64", "Te -4.03 1.24 2.30", "Te -4.03 1.24 -2.34", "Te 4.04 1.23 2.32", "Te 0.02 1.23 -4.67", "Te 4.04 1.23 -2.36", "Cd -0.03 -1.60 4.66", "Cd -4.02 -1.60 2.36", "Cd 4.09 -1.60 2.29", "Cd -4.03 -1.60 -2.39", "Cd -0.03 -1.61 -4.69", "Cd 4.09 -1.60 -2.32"]}}, "run_times": ["r²SCAN relaxation of the host alone in the dipole's cell, with a search for lower electronic states, in our DFT code (624 atoms): 90 s on one H100.", "a search of a defect's sites and shapes, with the learned potential PET-MAD, 2 runs (576 to 624 atoms): 201 to 484 s each on 16 vCPUs (AMD EPYC, Intel Xeon).", "r²SCAN relaxation of the defect in the dipole's cell, with a search for lower electronic states, in our DFT code, 26 runs (625 atoms): 93 to 863 s each on one H100.", "relaxations with a learned potential, and not DFT, 11 runs (577 to 625 atoms): 17 to 39 s each on one shared H100.", "r²SCAN relaxation of the host after the guest has left, in the dipole's cell, with a search for lower electronic states, in our DFT code, 10 runs (624 atoms): 88 to 183 s each on one H100.", "HSE06 single point of the defect in the dipole's cell, with a search for lower electronic states, in our DFT code, 4 runs (625 atoms): 223 to 229 s each on one H100.", "HSE06 single point of the host alone in the dipole's cell, with a search for lower electronic states, in our DFT code (624 atoms): 216 s on one H100.", "r²SCAN relaxation of carriers that the clean core traps, in the dipole's cell, with a search for lower electronic states, in our DFT code, 10 runs (624 atoms): 137 to 560 s each on one H100.", "HSE06 single point of carriers that the clean core traps, in the dipole's cell, with a search for lower electronic states, in our DFT code, 3 runs (624 atoms): 194 to 217 s each on one H100.", "dielectric-dependent r²SCAN hybrid single point of the defect in the dipole's cell, with a search for lower electronic states, in our DFT code (625 atoms): 325 s on one H100.", "dielectric-dependent r²SCAN hybrid single point of the host alone in the dipole's cell, with a search for lower electronic states, in our DFT code (624 atoms): 301 s on one H100.", "r²SCAN relaxation of the host alone in the perfect supercell, with a search for lower electronic states, in our DFT code (576 atoms): 61 s on one H100.", "r²SCAN relaxation of the defect in the perfect supercell, with a search for lower electronic states, in our DFT code, 14 runs (577 atoms): 69 to 176 s each on one H100.", "HSE06 single point of the defect in the perfect supercell, with a search for lower electronic states, in our DFT code, 2 runs (577 atoms): 178 to 185 s each on one H100.", "HSE06 single point of the host alone in the perfect supercell, with a search for lower electronic states, in our DFT code (576 atoms): 135 s on one H200.", "dielectric-dependent r²SCAN hybrid single point of the defect in the perfect supercell, with a search for lower electronic states, in our DFT code (577 atoms): 253 s on one H100.", "dielectric-dependent r²SCAN hybrid single point of the host alone in the perfect supercell, with a search for lower electronic states, in our DFT code (576 atoms): 201 s on one H200."]}